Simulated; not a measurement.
{"material": "amorphous Hf₀.₆Sr₀.₄O₁.₆ on 4H-SiC", "family": "amorphous insulators on GaN and silicon carbide", "design": {"channel": "4H-SiC", "host": "Hf", "guest": "Sr", "share": 0.4, "nitrogen": 0}, "what": "one periodic stack of amorphous Hf₀.₆Sr₀.₄O₁.₆ and 4H-SiC(0001), with two interfaces", "formula": "Hf21Sr14C120H24O68Si120", "method": "Quenched from the melt with the learned potential PET-MAD, and partly relaxed in r²SCAN with the channel's inner planes held. The barriers use this stack's line-up, HSE06 edges for the channel, and dielectric-dependent PBE0 edges for the vibrating glass. The channel is two mirrored halves, whose backs are capped with hydrogen and face each other across a gap.", "check_against_measurements": {"summary": "Barriers for holes were compared with 18 photoemission values from three groups, mostly of simple oxides on GaN. A change of insulator within one group's values was 0.63 eV off, against 1.03 eV for predicting no change, but among the metal oxides alone it was hardly better than predicting no change. Barriers for electrons failed the same check (1.6 eV off, no better than no change), and oxynitrides, the interface's own dipole and the other properties are unchecked.", "properties": {"barrier for holes": {"bar": "missed, with an error in a change of 0.63 eV, where 0.5 was allowed and predicting no change gives 1.03", "least_change_taken_as_resolved": "0.65 eV"}}, "failed": {"barrier for electrons": "an error in a change of 1.63 eV, against a bar of 0.50 and 1.60 for predicting no change"}}, "known_limit": "Against 12 measured cases on GaN and SiC, ten of this method's conduction edges were within about 0.8 eV, as often high as low. MgO's was about 3 eV too low, and that of an oxide of Al and Ti 1.5 eV too high. So a change in the barrier for electrons between insulators was no better than predicting none.", "caveats": ["By our own rule, a cell is partly crystallised if its cations' strongest Bragg peak is over half a perfect crystal's. Glassy ones have 0.15 to 0.4 of it, and some lie between.", "The hybrid's gaps of these glasses can miss those of real films by about 2 eV either way. Silica's is 9.9 eV against a measured 8.9 (Afanas'ev and Stesmans, 2000), and MgO's barriers on GaN are 2.3 eV for holes and 0.1 for electrons, against a measured 1.2 and 2.8 (Supardan and colleagues, 2019)."], "against_photoemission": "This very pair wasn't compared. In the check's HfO₂ on 4H-SiC, the insulator's conduction edge over the channel's valence edge is 0.23 eV above one group's measured value, and the barrier for holes is 0.57 eV above one group's measured value. This design may miss by another amount.", "quench_ps": 13.8, "partly_crystallised": false, "strongest_bragg_peak_of_the_cations": 0.233, "barriers_ev": {"electrons": 0.989, "holes": 1.792}, "r2scan_gap_at_one_k_point_ev": 1.705, "largest_force_left_ev_angstrom": 0.152, "structure_from_learned_potential": {"lattice_angstrom": [[9.228, 5.328, 0.0], [-9.228, 5.328, 0.0], [0.0, 0.0, 45.37]], "sites_fractional": [["Si", 0.0032, 0.5048, 0.605], ["Si", 0.1669, 0.832, 0.6039], ["Si", 0.0059, 0.0027, 0.6036], ["Si", 0.163, 0.3293, 0.6058], ["Si", 0.3372, 0.666, 0.6036], ["Si", 0.3364, 0.1715, 0.6072], ["Si", 0.5096, 0.5073, 0.6054], ["Si", 0.6707, 0.8381, 0.6035], ["Si", 0.5005, 0.9997, 0.599], ["Si", 0.6659, 0.3334, 0.6064], ["Si", 0.8352, 0.671, 0.6057], ["Si", 0.8311, 0.1688, 0.6034], ["C", 0.1705, 0.6681, 0.5898], ["C", 0.333, 0.0024, 0.5909], ["C", 0.1708, 0.169, 0.5904], ["C", 0.3345, 0.4974, 0.5916], ["C", 0.5016, 0.8332, 0.5893], ["C", 0.502, 0.336, 0.5914], ["C", 0.6712, 0.6716, 0.5897], ["C", 0.8377, 0.0045, 0.59], ["C", 0.6665, 0.1686, 0.5895], ["C", 0.8339, 0.5018, 0.5916], ["C", 0.0021, 0.8343, 0.5903], ["C", 0.0002, 0.3356, 0.5908], ["Si", 0.1669, 0.6664, 0.5485], ["Si", 0.3328, 0.0008, 0.5485], ["Si", 0.1679, 0.1676, 0.549], ["Si", 0.3331, 0.4986, 0.5493], ["Si", 0.5001, 0.8329, 0.5478], ["Si", 0.5001, 0.334, 0.5495], ["Si", 0.6676, 0.6671, 0.5486], ["Si", 0.8345, 0.0008, 0.5485], ["Si", 0.6668, 0.1676, 0.548], ["Si", 0.8329, 0.5003, 0.5495], ["Si", 0.9998, 0.833, 0.5487], ["Si", 0.0003, 0.3339, 0.549], ["C", 0.1667, 0.5, 0.5348], ["C", 0.3333, 0.8333, 0.5348], ["C", 0.1667, 1.0, 0.5348], ["C", 0.3333, 0.3333, 0.5348], ["C", 0.5, 0.6667, 0.5348], ["C", 0.5, 0.1667, 0.5348], ["C", 0.6667, 0.5, 0.5348], ["C", 0.8333, 0.8333, 0.5348], ["C", 0.6667, 1.0, 0.5348], ["C", 0.8333, 0.3333, 0.5348], ["C", 0.0, 0.6667, 0.5348], ["C", 0.0, 0.1667, 0.5348], ["Si", 0.1667, 0.5, 0.493], ["Si", 0.3333, 0.8333, 0.493], ["Si", 0.1667, 1.0, 0.493], ["Si", 0.3333, 0.3333, 0.493], ["Si", 0.5, 0.6667, 0.493], ["Si", 0.5, 0.1667, 0.493], ["Si", 0.6667, 0.5, 0.493], ["Si", 0.8333, 0.8333, 0.493], ["Si", 0.6667, 1.0, 0.493], ["Si", 0.8333, 0.3333, 0.493], ["Si", 0.0, 0.6667, 0.493], ["Si", 0.0, 0.1667, 0.493], ["C", 0.1667, 0.6667, 0.4791], ["C", 0.3333, 0.0, 0.4791], ["C", 0.1667, 0.1667, 0.4791], ["C", 0.3333, 0.5, 0.4791], ["C", 0.5, 0.8333, 0.4791], ["C", 0.5, 0.3333, 0.4791], ["C", 0.6667, 0.6667, 0.4791], ["C", 0.8333, 0.0, 0.4791], ["C", 0.6667, 0.1667, 0.4791], ["C", 0.8333, 0.5, 0.4791], ["C", 0.0, 0.8333, 0.4791], ["C", 0.0, 0.3333, 0.4791], ["Si", 0.1667, 0.6667, 0.4375], ["Si", 0.3333, 0.0, 0.4375], ["Si", 0.1667, 0.1667, 0.4375], ["Si", 0.3333, 0.5, 0.4375], ["Si", 0.5, 0.8333, 0.4375], ["Si", 0.5, 0.3333, 0.4375], ["Si", 0.6667, 0.6667, 0.4375], ["Si", 0.8333, 0.0, 0.4375], ["Si", 0.6667, 0.1667, 0.4375], ["Si", 0.8333, 0.5, 0.4375], ["Si", 0.0, 0.8333, 0.4375], ["Si", 0.0, 0.3333, 0.4375], ["C", 1.0, 0.5, 0.4238], ["C", 0.1667, 0.8333, 0.4238], ["C", 0.0, 0.0, 0.4238], ["C", 0.1667, 0.3333, 0.4238], ["C", 0.3333, 0.6667, 0.4238], ["C", 0.3333, 0.1667, 0.4238], ["C", 0.5, 0.5, 0.4238], ["C", 0.6667, 0.8333, 0.4238], ["C", 0.5, 1.0, 0.4238], ["C", 0.6667, 0.3333, 0.4238], ["C", 0.8333, 0.6667, 0.4238], ["C", 0.8333, 0.1667, 0.4238], ["Si", 1.0, 0.5, 0.382], ["Si", 0.1667, 0.8333, 0.382], ["Si", 0.0, 0.0, 0.382], ["Si", 0.1667, 0.3333, 0.382], ["Si", 0.3333, 0.6667, 0.382], ["Si", 0.3333, 0.1667, 0.382], ["Si", 0.5, 0.5, 0.382], ["Si", 0.6667, 0.8333, 0.382], ["Si", 0.5, 1.0, 0.382], ["Si", 0.6667, 0.3333, 0.382], ["Si", 0.8333, 0.6667, 0.382], ["Si", 0.8333, 0.1667, 0.382], ["C", 0.1667, 0.6667, 0.3681], ["C", 0.3333, 0.0, 0.3681], ["C", 0.1667, 0.1667, 0.3681], ["C", 0.3333, 0.5, 0.3681], ["C", 0.5, 0.8333, 0.3681], ["C", 0.5, 0.3333, 0.3681], ["C", 0.6667, 0.6667, 0.3681], ["C", 0.8333, 0.0, 0.3681], ["C", 0.6667, 0.1667, 0.3681], ["C", 0.8333, 0.5, 0.3681], ["C", 0.0, 0.8333, 0.3681], ["C", 0.0, 0.3333, 0.3681], ["H", 0.1667, 0.6667, 0.3445], ["H", 0.3333, 0.0, 0.3445], ["H", 0.1667, 0.1667, 0.3445], ["H", 0.3333, 0.5, 0.3445], ["H", 0.5, 0.8333, 0.3445], ["H", 0.5, 0.3333, 0.3445], ["H", 0.6667, 0.6667, 0.3445], ["H", 0.8333, 0.0, 0.3445], ["H", 0.6667, 0.1667, 0.3445], ["H", 0.8333, 0.5, 0.3445], ["H", 0.0, 0.8333, 0.3445], ["H", 0.0, 0.3333, 0.3445], ["Si", 0.002, 0.5064, 0.9982], ["Si", 0.1671, 0.8356, 0.0004], ["Si", 0.9935, 0.9983, 0.9976], ["Si", 0.1669, 0.3363, 0.9962], ["Si", 0.3318, 0.6697, 0.9997], ["Si", 0.3402, 0.1694, 0.997], ["Si", 0.4977, 0.5036, 0.9981], ["Si", 0.6672, 0.8401, 0.0012], ["Si", 0.4985, 0.0006, 0.0002], ["Si", 0.6685, 0.3368, 0.0001], ["Si", 0.833, 0.6683, 0.0084], ["Si", 0.8372, 0.1701, 0.001], ["C", 0.1669, 0.6692, 0.014], ["C", 0.3335, 0.0025, 0.0139], ["C", 0.1666, 0.166, 0.0105], ["C", 0.3325, 0.5022, 0.0129], ["C", 0.4992, 0.8347, 0.0143], ["C", 0.5015, 0.3386, 0.0129], ["C", 0.6656, 0.6698, 0.0135], ["C", 0.8337, 0.0018, 0.0148], ["C", 0.6668, 0.1684, 0.0137], ["C", 0.8344, 0.5019, 0.0145], ["C", 0.9999, 0.8363, 0.014], ["C", 0.0027, 0.3392, 0.0131], ["Si", 0.1671, 0.6666, 0.0553], ["Si", 0.3337, 0.0009, 0.0553], ["Si", 0.1667, 0.1669, 0.0537], ["Si", 0.3323, 0.4995, 0.0547], ["Si", 0.4996, 0.8338, 0.0556], ["Si", 0.4992, 0.3338, 0.0548], ["Si", 0.6654, 0.6668, 0.0562], ["Si", 0.8339, 0.0009, 0.0558], ["Si", 0.6662, 0.1666, 0.0553], ["Si", 0.8337, 0.4994, 0.0564], ["Si", 0.001, 0.835, 0.0562], ["Si", 0.0015, 0.3349, 0.0547], ["C", 0.1667, 0.5, 0.0693], ["C", 0.3333, 0.8333, 0.0693], ["C", 0.1667, 1.0, 0.0693], ["C", 0.3333, 0.3333, 0.0693], ["C", 0.5, 0.6667, 0.0693], ["C", 0.5, 0.1667, 0.0693], ["C", 0.6667, 0.5, 0.0693], ["C", 0.8333, 0.8333, 0.0693], ["C", 0.6667, 1.0, 0.0693], ["C", 0.8333, 0.3333, 0.0693], ["C", 0.0, 0.6667, 0.0693], ["C", 0.0, 0.1667, 0.0693], ["Si", 0.1667, 0.5, 0.111], ["Si", 0.3333, 0.8333, 0.111], ["Si", 0.1667, 1.0, 0.111], ["Si", 0.3333, 0.3333, 0.111], ["Si", 0.5, 0.6667, 0.111], ["Si", 0.5, 0.1667, 0.111], ["Si", 0.6667, 0.5, 0.111], ["Si", 0.8333, 0.8333, 0.111], ["Si", 0.6667, 1.0, 0.111], ["Si", 0.8333, 0.3333, 0.111], ["Si", 0.0, 0.6667, 0.111], ["Si", 0.0, 0.1667, 0.111], ["C", 0.1667, 0.6667, 0.1249], ["C", 0.3333, 0.0, 0.1249], ["C", 0.1667, 0.1667, 0.1249], ["C", 0.3333, 0.5, 0.1249], ["C", 0.5, 0.8333, 0.1249], ["C", 0.5, 0.3333, 0.1249], ["C", 0.6667, 0.6667, 0.1249], ["C", 0.8333, 0.0, 0.1249], ["C", 0.6667, 0.1667, 0.1249], ["C", 0.8333, 0.5, 0.1249], ["C", 0.0, 0.8333, 0.1249], ["C", 0.0, 0.3333, 0.1249], ["Si", 0.1667, 0.6667, 0.1665], ["Si", 0.3333, 0.0, 0.1665], ["Si", 0.1667, 0.1667, 0.1665], ["Si", 0.3333, 0.5, 0.1665], ["Si", 0.5, 0.8333, 0.1665], ["Si", 0.5, 0.3333, 0.1665], ["Si", 0.6667, 0.6667, 0.1665], ["Si", 0.8333, 0.0, 0.1665], ["Si", 0.6667, 0.1667, 0.1665], ["Si", 0.8333, 0.5, 0.1665], ["Si", 0.0, 0.8333, 0.1665], ["Si", 0.0, 0.3333, 0.1665], ["C", 1.0, 0.5, 0.1802], ["C", 0.1667, 0.8333, 0.1802], ["C", 0.0, 0.0, 0.1802], ["C", 0.1667, 0.3333, 0.1802], ["C", 0.3333, 0.6667, 0.1802], ["C", 0.3333, 0.1667, 0.1802], ["C", 0.5, 0.5, 0.1802], ["C", 0.6667, 0.8333, 0.1802], ["C", 0.5, 1.0, 0.1802], ["C", 0.6667, 0.3333, 0.1802], ["C", 0.8333, 0.6667, 0.1802], ["C", 0.8333, 0.1667, 0.1802], ["Si", 1.0, 0.5, 0.222], ["Si", 0.1667, 0.8333, 0.222], ["Si", 0.0, 0.0, 0.222], ["Si", 0.1667, 0.3333, 0.222], ["Si", 0.3333, 0.6667, 0.222], ["Si", 0.3333, 0.1667, 0.222], ["Si", 0.5, 0.5, 0.222], ["Si", 0.6667, 0.8333, 0.222], ["Si", 0.5, 1.0, 0.222], ["Si", 0.6667, 0.3333, 0.222], ["Si", 0.8333, 0.6667, 0.222], ["Si", 0.8333, 0.1667, 0.222], ["C", 0.1667, 0.6667, 0.2359], ["C", 0.3333, 0.0, 0.2359], ["C", 0.1667, 0.1667, 0.2359], ["C", 0.3333, 0.5, 0.2359], ["C", 0.5, 0.8333, 0.2359], ["C", 0.5, 0.3333, 0.2359], ["C", 0.6667, 0.6667, 0.2359], ["C", 0.8333, 0.0, 0.2359], ["C", 0.6667, 0.1667, 0.2359], ["C", 0.8333, 0.5, 0.2359], ["C", 0.0, 0.8333, 0.2359], ["C", 0.0, 0.3333, 0.2359], ["H", 0.1667, 0.6667, 0.2595], ["H", 0.3333, 0.0, 0.2595], ["H", 0.1667, 0.1667, 0.2595], ["H", 0.3333, 0.5, 0.2595], ["H", 0.5, 0.8333, 0.2595], ["H", 0.5, 0.3333, 0.2595], ["H", 0.6667, 0.6667, 0.2595], ["H", 0.8333, 0.0, 0.2595], ["H", 0.6667, 0.1667, 0.2595], ["H", 0.8333, 0.5, 0.2595], ["H", 0.0, 0.8333, 0.2595], ["H", 0.0, 0.3333, 0.2595], ["O", 0.2911, 0.1202, 0.8057], ["Hf", 0.4916, 0.112, 0.8023], ["Hf", 0.6015, 0.6798, 0.8716], ["O", 0.6851, 0.3439, 0.9647], ["O", 0.0152, 0.957, 0.8475], ["O", 0.668, 0.8449, 0.6387], ["Hf", 0.372, 0.3107, 0.832], ["O", 0.5284, 0.4828, 0.8535], ["O", 0.4015, 0.0338, 0.9105], ["Sr", 0.2321, 0.9742, 0.8704], ["O", 0.9745, 0.7876, 0.7976], ["O", 0.8359, 0.6825, 0.6417], ["O", 0.852, 0.979, 0.7934], ["O", 0.2141, 0.5327, 0.8282], ["Hf", 0.0121, 0.4929, 0.8523], ["O", 0.171, 0.3439, 0.9608], ["O", 0.833, 0.5238, 0.8342], ["Sr", 0.4947, 0.0838, 0.6691], ["Sr", 0.3183, 0.2279, 0.7527], ["O", 0.0874, 0.2141, 0.8159], ["Hf", 0.9465, 0.1268, 0.6635], ["O", 0.072, 0.3664, 0.8753], ["Hf", 0.0327, 0.1669, 0.8655], ["O", 0.0813, 0.0339, 0.7546], ["O", 0.5174, 0.6278, 0.6962], ["O", 0.1355, 0.7766, 0.9063], ["O", 0.5214, 0.2997, 0.7145], ["O", 0.2498, 0.2241, 0.8679], ["Hf", 0.1712, 0.4165, 0.7889], ["Sr", 0.3544, 0.3793, 0.6746], ["O", 0.4015, 0.9626, 0.8366], ["O", 0.6315, 0.7838, 0.7596], ["O", 0.0149, 0.0096, 0.6396], ["O", 0.6457, 0.042, 0.8006], ["O", 0.4129, 0.7746, 0.7909], ["O", 0.5097, 0.7757, 0.8465], ["O", 0.5766, 0.3265, 0.9057], ["O", 0.7135, 0.1263, 0.9193], ["O", 0.5338, 0.5304, 0.6409], ["O", 0.4651, 0.5579, 0.9036], ["Hf", 0.8628, 0.1681, 0.807], ["Hf", 0.6804, 0.4246, 0.8687], ["O", 0.3747, 0.1789, 0.9619], ["Hf", 0.9014, 0.7396, 0.839], ["O", 0.0096, 0.2322, 0.7011], ["Hf", 0.5016, 0.6958, 0.9359], ["Sr", 0.8278, 0.4716, 0.6778], ["O", 0.8437, 0.9357, 0.6858], ["O", 0.9563, 0.9683, 0.9624], ["O", 0.9848, 0.1118, 0.9078], ["O", 0.8323, 0.1075, 0.8498], ["Sr", 0.6112, 0.5744, 0.7369], ["O", 0.6404, 0.3019, 0.7805], ["Hf", 0.5697, 0.1822, 0.9357], ["Hf", 0.6269, 0.2238, 0.7379], ["O", 0.5019, 0.5295, 0.9626], ["Sr", 0.4167, 0.8282, 0.737], ["O", 0.6608, 0.3158, 0.6415], ["Hf", 0.2986, 0.846, 0.933], ["Hf", 0.6306, 0.8326, 0.8005], ["O", 0.3627, 0.4138, 0.7961], ["Hf", 0.6856, 0.7164, 0.6697], ["Sr", 0.04, 0.8712, 0.681], ["Hf", 0.8199, 0.0083, 0.9354], ["O", 0.6628, 0.8422, 0.9648], ["O", 0.6884, 0.8335, 0.9075], ["O", 0.1664, 0.8245, 0.6399], ["O", 0.3386, 0.6883, 0.9634], ["O", 0.9485, 0.3792, 0.8149], ["O", 0.2321, 0.3995, 0.7442], ["O", 0.299, 0.8533, 0.6912], ["Hf", 0.3222, 0.7483, 0.8289], ["O", 0.0192, 0.525, 0.6406], ["O", 0.8485, 0.1611, 0.9658], ["Sr", 0.3294, 0.3134, 0.9242], ["O", 0.1409, 0.3065, 0.6418], ["O", 0.1006, 0.5506, 0.6976], ["O", 0.8181, 0.1661, 0.6395], ["O", 0.3468, 0.6701, 0.6396], ["Sr", 0.9861, 0.3566, 0.9268], ["Sr", 0.9167, 0.6581, 0.9301], ["O", 0.7171, 0.7399, 0.8286], ["O", 0.4896, 0.9967, 0.9642], ["O", 0.8714, 0.4499, 0.8871], ["O", 0.4183, 0.7857, 0.9097], ["O", 0.6274, 0.0641, 0.7164], ["O", 0.3403, 0.1707, 0.6429], ["O", 0.435, 0.0579, 0.7602], ["O", 0.7997, 0.6656, 0.7], ["O", 0.9938, 0.5216, 0.9632], ["Hf", 0.0573, 0.0042, 0.7965], ["O", 0.5362, 0.2582, 0.839], ["Sr", 0.8918, 0.5231, 0.7806], ["Sr", 0.5901, 0.0014, 0.8757], ["Sr", 0.8449, 0.0164, 0.7363], ["O", 0.9613, 0.2531, 0.7666], ["O", 0.119, 0.5472, 0.7651], ["O", 0.8378, 0.3822, 0.7304], ["Hf", 0.206, 0.6844, 0.6648], ["Hf", 0.0486, 0.402, 0.7293], ["O", 0.156, 0.8329, 0.9651], ["O", 0.1164, 0.7132, 0.8446], ["O", 0.7783, 0.6517, 0.8798]]}, "structure_after_r2scan": {"lattice_angstrom": [[9.228, 5.328, 0.0], [-9.228, 5.328, 0.0], [0.0, 0.0, 45.37]], "sites_fractional": [["Si", 0.9987, 0.5029, 0.6057], ["Si", 0.1649, 0.8299, 0.6041], ["Si", 0.0029, 0.9989, 0.6031], ["Si", 0.1559, 0.3246, 0.6051], ["Si", 0.3328, 0.6633, 0.6034], ["Si", 0.3313, 0.1715, 0.607], ["Si", 0.5035, 0.5038, 0.6062], ["Si", 0.6692, 0.836, 0.6038], ["Si", 0.4984, 0.9985, 0.595], ["Si", 0.6594, 0.3285, 0.606], ["Si", 0.8307, 0.6674, 0.6058], ["Si", 0.8292, 0.1665, 0.6037], ["C", 0.1669, 0.6655, 0.5901], ["C", 0.3315, 0.0015, 0.5912], ["C", 0.1665, 0.1661, 0.5899], ["C", 0.3302, 0.495, 0.5919], ["C", 0.4991, 0.8313, 0.5896], ["C", 0.4981, 0.3347, 0.5914], ["C", 0.6665, 0.6683, 0.5902], ["C", 0.8351, 0.0022, 0.59], ["C", 0.6646, 0.1663, 0.5893], ["C", 0.8295, 0.4983, 0.5921], ["C", 0.9994, 0.8307, 0.5904], ["C", 0.9957, 0.3348, 0.5908], ["Si", 0.1658, 0.6654, 0.5487], ["Si", 0.3324, 0.0008, 0.5481], ["Si", 0.1673, 0.1674, 0.5488], ["Si", 0.3322, 0.4979, 0.5495], ["Si", 0.4999, 0.8322, 0.5474], ["Si", 0.4995, 0.3344, 0.5496], ["Si", 0.6671, 0.6665, 0.549], ["Si", 0.8344, 0.0004, 0.5486], ["Si", 0.6673, 0.1676, 0.5475], ["Si", 0.8322, 0.4998, 0.5497], ["Si", 0.9992, 0.832, 0.5488], ["Si", 0.9996, 0.3339, 0.5491], ["C", 0.1667, 0.5, 0.5348], ["C", 0.3333, 0.8333, 0.5348], ["C", 0.1667, 1.0, 0.5348], ["C", 0.3333, 0.3333, 0.5348], ["C", 0.5, 0.6667, 0.5348], ["C", 0.5, 0.1667, 0.5348], ["C", 0.6667, 0.5, 0.5348], ["C", 0.8333, 0.8333, 0.5348], ["C", 0.6667, 1.0, 0.5348], ["C", 0.8333, 0.3333, 0.5348], ["C", 0.0, 0.6667, 0.5348], ["C", 0.0, 0.1667, 0.5348], ["Si", 0.1667, 0.5, 0.493], ["Si", 0.3333, 0.8333, 0.493], ["Si", 0.1667, 1.0, 0.493], ["Si", 0.3333, 0.3333, 0.493], ["Si", 0.5, 0.6667, 0.493], ["Si", 0.5, 0.1667, 0.493], ["Si", 0.6667, 0.5, 0.493], ["Si", 0.8333, 0.8333, 0.493], ["Si", 0.6667, 1.0, 0.493], ["Si", 0.8333, 0.3333, 0.493], ["Si", 0.0, 0.6667, 0.493], ["Si", 0.0, 0.1667, 0.493], ["C", 0.1667, 0.6667, 0.4791], ["C", 0.3333, 0.0, 0.4791], ["C", 0.1667, 0.1667, 0.4791], ["C", 0.3333, 0.5, 0.4791], ["C", 0.5, 0.8333, 0.4791], ["C", 0.5, 0.3333, 0.4791], ["C", 0.6667, 0.6667, 0.4791], ["C", 0.8333, 0.0, 0.4791], ["C", 0.6667, 0.1667, 0.4791], ["C", 0.8333, 0.5, 0.4791], ["C", 0.0, 0.8333, 0.4791], ["C", 0.0, 0.3333, 0.4791], ["Si", 0.1667, 0.6667, 0.4375], ["Si", 0.3333, 0.0, 0.4375], ["Si", 0.1667, 0.1667, 0.4375], ["Si", 0.3333, 0.5, 0.4375], ["Si", 0.5, 0.8333, 0.4375], ["Si", 0.5, 0.3333, 0.4375], ["Si", 0.6667, 0.6667, 0.4375], ["Si", 0.8333, 0.0, 0.4375], ["Si", 0.6667, 0.1667, 0.4375], ["Si", 0.8333, 0.5, 0.4375], ["Si", 0.0, 0.8333, 0.4375], ["Si", 0.0, 0.3333, 0.4375], ["C", 1.0, 0.5, 0.4238], ["C", 0.1667, 0.8333, 0.4238], ["C", 0.0, 0.0, 0.4238], ["C", 0.1667, 0.3333, 0.4238], ["C", 0.3333, 0.6667, 0.4238], ["C", 0.3333, 0.1667, 0.4238], ["C", 0.5, 0.5, 0.4238], ["C", 0.6667, 0.8333, 0.4238], ["C", 0.5, 1.0, 0.4238], ["C", 0.6667, 0.3333, 0.4238], ["C", 0.8333, 0.6667, 0.4238], ["C", 0.8333, 0.1667, 0.4238], ["Si", 1.0, 0.5, 0.382], ["Si", 0.1667, 0.8333, 0.382], ["Si", 0.0, 0.0, 0.382], ["Si", 0.1667, 0.3333, 0.382], ["Si", 0.3333, 0.6667, 0.382], ["Si", 0.3333, 0.1667, 0.382], ["Si", 0.5, 0.5, 0.382], ["Si", 0.6667, 0.8333, 0.382], ["Si", 0.5, 1.0, 0.382], ["Si", 0.6667, 0.3333, 0.382], ["Si", 0.8333, 0.6667, 0.382], ["Si", 0.8333, 0.1667, 0.382], ["C", 0.1667, 0.6667, 0.3681], ["C", 0.3333, 0.0, 0.3681], ["C", 0.1667, 0.1667, 0.3681], ["C", 0.3333, 0.5, 0.3681], ["C", 0.5, 0.8333, 0.3681], ["C", 0.5, 0.3333, 0.3681], ["C", 0.6667, 0.6667, 0.3681], ["C", 0.8333, 0.0, 0.3681], ["C", 0.6667, 0.1667, 0.3681], ["C", 0.8333, 0.5, 0.3681], ["C", 0.0, 0.8333, 0.3681], ["C", 0.0, 0.3333, 0.3681], ["H", 0.1667, 0.6667, 0.3445], ["H", 0.3333, 0.0, 0.3445], ["H", 0.1667, 0.1667, 0.3445], ["H", 0.3333, 0.5, 0.3445], ["H", 0.5, 0.8333, 0.3445], ["H", 0.5, 0.3333, 0.3445], ["H", 0.6667, 0.6667, 0.3445], ["H", 0.8333, 0.0, 0.3445], ["H", 0.6667, 0.1667, 0.3445], ["H", 0.8333, 0.5, 0.3445], ["H", 0.0, 0.8333, 0.3445], ["H", 0.0, 0.3333, 0.3445], ["Si", 0.0022, 0.5043, 0.998], ["Si", 0.1686, 0.8338, 0.0006], ["Si", 0.9938, 0.9949, 0.9978], ["Si", 0.1677, 0.3337, 0.996], ["Si", 0.3328, 0.6671, 0.9997], ["Si", 0.3402, 0.1668, 0.9969], ["Si", 0.4983, 0.5005, 0.9985], ["Si", 0.6668, 0.8375, 0.0012], ["Si", 0.4984, 0.9979, 0.0004], ["Si", 0.6677, 0.3329, 0.9997], ["Si", 0.8326, 0.6663, 0.0092], ["Si", 0.8382, 0.1675, 0.0006], ["C", 0.1675, 0.6671, 0.0138], ["C", 0.3339, 0.0008, 0.014], ["C", 0.1667, 0.1638, 0.0103], ["C", 0.3327, 0.4996, 0.0128], ["C", 0.4994, 0.8325, 0.0143], ["C", 0.5017, 0.3359, 0.0129], ["C", 0.6655, 0.6678, 0.0137], ["C", 0.8339, 0.9995, 0.0147], ["C", 0.6678, 0.1659, 0.0135], ["C", 0.8338, 0.4996, 0.0141], ["C", 0.0007, 0.8339, 0.0141], ["C", 0.003, 0.3372, 0.0127], ["Si", 0.1674, 0.6661, 0.0552], ["Si", 0.3337, 0.0004, 0.0552], ["Si", 0.1666, 0.1664, 0.0536], ["Si", 0.3322, 0.4989, 0.0546], ["Si", 0.4996, 0.8335, 0.0556], ["Si", 0.4992, 0.3331, 0.0546], ["Si", 0.6653, 0.6665, 0.0563], ["Si", 0.8337, 0.0005, 0.0556], ["Si", 0.6663, 0.166, 0.0551], ["Si", 0.8335, 0.4989, 0.0563], ["Si", 0.001, 0.8345, 0.0564], ["Si", 0.0017, 0.3346, 0.0545], ["C", 0.1667, 0.5, 0.0693], ["C", 0.3333, 0.8333, 0.0693], ["C", 0.1667, 1.0, 0.0693], ["C", 0.3333, 0.3333, 0.0693], ["C", 0.5, 0.6667, 0.0693], ["C", 0.5, 0.1667, 0.0693], ["C", 0.6667, 0.5, 0.0693], ["C", 0.8333, 0.8333, 0.0693], ["C", 0.6667, 1.0, 0.0693], ["C", 0.8333, 0.3333, 0.0693], ["C", 0.0, 0.6667, 0.0693], ["C", 0.0, 0.1667, 0.0693], ["Si", 0.1667, 0.5, 0.111], ["Si", 0.3333, 0.8333, 0.111], ["Si", 0.1667, 1.0, 0.111], ["Si", 0.3333, 0.3333, 0.111], ["Si", 0.5, 0.6667, 0.111], ["Si", 0.5, 0.1667, 0.111], ["Si", 0.6667, 0.5, 0.111], ["Si", 0.8333, 0.8333, 0.111], ["Si", 0.6667, 1.0, 0.111], ["Si", 0.8333, 0.3333, 0.111], ["Si", 0.0, 0.6667, 0.111], ["Si", 0.0, 0.1667, 0.111], ["C", 0.1667, 0.6667, 0.1249], ["C", 0.3333, 0.0, 0.1249], ["C", 0.1667, 0.1667, 0.1249], ["C", 0.3333, 0.5, 0.1249], ["C", 0.5, 0.8333, 0.1249], ["C", 0.5, 0.3333, 0.1249], ["C", 0.6667, 0.6667, 0.1249], ["C", 0.8333, 0.0, 0.1249], ["C", 0.6667, 0.1667, 0.1249], ["C", 0.8333, 0.5, 0.1249], ["C", 0.0, 0.8333, 0.1249], ["C", 0.0, 0.3333, 0.1249], ["Si", 0.1667, 0.6667, 0.1665], ["Si", 0.3333, 0.0, 0.1665], ["Si", 0.1667, 0.1667, 0.1665], ["Si", 0.3333, 0.5, 0.1665], ["Si", 0.5, 0.8333, 0.1665], ["Si", 0.5, 0.3333, 0.1665], ["Si", 0.6667, 0.6667, 0.1665], ["Si", 0.8333, 0.0, 0.1665], ["Si", 0.6667, 0.1667, 0.1665], ["Si", 0.8333, 0.5, 0.1665], ["Si", 0.0, 0.8333, 0.1665], ["Si", 0.0, 0.3333, 0.1665], ["C", 1.0, 0.5, 0.1802], ["C", 0.1667, 0.8333, 0.1802], ["C", 0.0, 0.0, 0.1802], ["C", 0.1667, 0.3333, 0.1802], ["C", 0.3333, 0.6667, 0.1802], ["C", 0.3333, 0.1667, 0.1802], ["C", 0.5, 0.5, 0.1802], ["C", 0.6667, 0.8333, 0.1802], ["C", 0.5, 1.0, 0.1802], ["C", 0.6667, 0.3333, 0.1802], ["C", 0.8333, 0.6667, 0.1802], ["C", 0.8333, 0.1667, 0.1802], ["Si", 1.0, 0.5, 0.222], ["Si", 0.1667, 0.8333, 0.222], ["Si", 0.0, 0.0, 0.222], ["Si", 0.1667, 0.3333, 0.222], ["Si", 0.3333, 0.6667, 0.222], ["Si", 0.3333, 0.1667, 0.222], ["Si", 0.5, 0.5, 0.222], ["Si", 0.6667, 0.8333, 0.222], ["Si", 0.5, 1.0, 0.222], ["Si", 0.6667, 0.3333, 0.222], ["Si", 0.8333, 0.6667, 0.222], ["Si", 0.8333, 0.1667, 0.222], ["C", 0.1667, 0.6667, 0.2359], ["C", 0.3333, 0.0, 0.2359], ["C", 0.1667, 0.1667, 0.2359], ["C", 0.3333, 0.5, 0.2359], ["C", 0.5, 0.8333, 0.2359], ["C", 0.5, 0.3333, 0.2359], ["C", 0.6667, 0.6667, 0.2359], ["C", 0.8333, 0.0, 0.2359], ["C", 0.6667, 0.1667, 0.2359], ["C", 0.8333, 0.5, 0.2359], ["C", 0.0, 0.8333, 0.2359], ["C", 0.0, 0.3333, 0.2359], ["H", 0.1667, 0.6667, 0.2595], ["H", 0.3333, 0.0, 0.2595], ["H", 0.1667, 0.1667, 0.2595], ["H", 0.3333, 0.5, 0.2595], ["H", 0.5, 0.8333, 0.2595], ["H", 0.5, 0.3333, 0.2595], ["H", 0.6667, 0.6667, 0.2595], ["H", 0.8333, 0.0, 0.2595], ["H", 0.6667, 0.1667, 0.2595], ["H", 0.8333, 0.5, 0.2595], ["H", 0.0, 0.8333, 0.2595], ["H", 0.0, 0.3333, 0.2595], ["O", 0.2987, 0.0934, 0.8054], ["Hf", 0.5043, 0.0856, 0.803], ["Hf", 0.6112, 0.6555, 0.8723], ["O", 0.6831, 0.3348, 0.9643], ["O", 0.0222, 0.9359, 0.8476], ["O", 0.6659, 0.8434, 0.639], ["Hf", 0.3776, 0.2877, 0.8309], ["O", 0.5321, 0.4601, 0.8528], ["O", 0.4026, 0.0213, 0.9108], ["Sr", 0.2423, 0.9534, 0.8696], ["O", 0.9893, 0.7667, 0.7988], ["O", 0.8277, 0.6752, 0.6419], ["O", 0.8608, 0.9603, 0.7941], ["O", 0.2343, 0.5053, 0.8268], ["Hf", 0.0209, 0.463, 0.851], ["O", 0.1737, 0.3397, 0.9605], ["O", 0.8425, 0.502, 0.8328], ["Sr", 0.4591, 0.086, 0.6708], ["Sr", 0.3193, 0.1836, 0.7501], ["O", 0.1005, 0.1943, 0.815], ["Hf", 0.9343, 0.1058, 0.6629], ["O", 0.092, 0.3514, 0.8755], ["Hf", 0.0413, 0.1485, 0.8651], ["O", 0.0837, 0.9991, 0.755], ["O", 0.5028, 0.6456, 0.6975], ["O", 0.1361, 0.7634, 0.9073], ["O", 0.5401, 0.2642, 0.7141], ["O", 0.2571, 0.2009, 0.8671], ["Hf", 0.1869, 0.3925, 0.7878], ["Sr", 0.3096, 0.4063, 0.6763], ["O", 0.411, 0.9364, 0.8366], ["O", 0.6416, 0.754, 0.7609], ["O", 0.0089, 0.999, 0.6391], ["O", 0.6496, 0.007, 0.803], ["O", 0.4213, 0.7492, 0.7907], ["O", 0.5223, 0.7527, 0.8469], ["O", 0.5798, 0.3101, 0.9043], ["O", 0.7123, 0.1092, 0.9194], ["O", 0.5191, 0.5232, 0.6421], ["O", 0.4686, 0.5441, 0.9037], ["Hf", 0.8662, 0.1514, 0.8046], ["Hf", 0.688, 0.4004, 0.8675], ["O", 0.3736, 0.173, 0.9618], ["Hf", 0.9121, 0.7157, 0.8398], ["O", 0.0256, 0.2062, 0.6997], ["Hf", 0.5041, 0.6848, 0.9357], ["Sr", 0.7978, 0.4456, 0.678], ["O", 0.8354, 0.9142, 0.6853], ["O", 0.9558, 0.9573, 0.9627], ["O", 0.9845, 0.0931, 0.907], ["O", 0.8476, 0.106, 0.8482], ["Sr", 0.5597, 0.5366, 0.737], ["O", 0.6916, 0.256, 0.7825], ["Hf", 0.5721, 0.1715, 0.9353], ["Hf", 0.6494, 0.1945, 0.7388], ["O", 0.5054, 0.5245, 0.9629], ["Sr", 0.4194, 0.7965, 0.7358], ["O", 0.6442, 0.2972, 0.6408], ["Hf", 0.3022, 0.8352, 0.9337], ["Hf", 0.6421, 0.8075, 0.8015], ["O", 0.3781, 0.3857, 0.7926], ["Hf", 0.6677, 0.7044, 0.6705], ["Sr", 0.0195, 0.844, 0.6785], ["Hf", 0.8209, 0.9984, 0.9355], ["O", 0.6619, 0.8366, 0.9647], ["O", 0.6937, 0.8164, 0.9077], ["O", 0.1731, 0.8263, 0.6399], ["O", 0.3409, 0.6826, 0.9633], ["O", 0.9739, 0.3659, 0.8119], ["O", 0.2578, 0.3794, 0.7399], ["O", 0.2735, 0.8359, 0.6934], ["Hf", 0.3347, 0.7207, 0.8292], ["O", 0.0121, 0.5255, 0.6419], ["O", 0.8542, 0.1564, 0.9653], ["Sr", 0.3271, 0.2994, 0.9234], ["O", 0.1229, 0.2949, 0.6404], ["O", 0.1563, 0.5203, 0.6949], ["O", 0.8136, 0.1611, 0.6397], ["O", 0.3451, 0.6699, 0.6396], ["Sr", 0.9897, 0.351, 0.9268], ["Sr", 0.9283, 0.6783, 0.9341], ["O", 0.7308, 0.7184, 0.8296], ["O", 0.489, 0.9903, 0.9644], ["O", 0.8673, 0.4015, 0.8831], ["O", 0.4199, 0.7739, 0.9094], ["O", 0.6478, 0.0315, 0.7203], ["O", 0.3273, 0.1679, 0.6424], ["O", 0.45, 0.0445, 0.7603], ["O", 0.7631, 0.6319, 0.6997], ["O", 0.9936, 0.5187, 0.9629], ["Hf", 0.0659, 0.9817, 0.7975], ["O", 0.5441, 0.2377, 0.8369], ["Sr", 0.9112, 0.5087, 0.7795], ["Sr", 0.6025, 0.9843, 0.875], ["Sr", 0.8511, 0.9801, 0.737], ["O", 0.9807, 0.2283, 0.7647], ["O", 0.1363, 0.5225, 0.7625], ["O", 0.8575, 0.3634, 0.727], ["Hf", 0.2018, 0.6732, 0.6653], ["Hf", 0.0616, 0.3755, 0.728], ["O", 0.1593, 0.8321, 0.9652], ["O", 0.1293, 0.6824, 0.8454], ["O", 0.7867, 0.6248, 0.8803]]}, "definitions": "The barrier for holes is the channel's valence edge less the insulator's, and that for electrons is the insulator's conduction edge less the channel's. By our own rule, the glass's valence edge passes over one filled level for every 20 anions, which in oxides usually puts it 0.2 to 0.7 eV under the highest, and with nitrogen can put it further. Its conduction edge passes over up to as many empty levels that are spread over fewer than ten atoms.", "run_times": ["r²SCAN and HSE06 on the channel's crystal (8 atoms): 8 s on 16 vCPUs (Intel Xeon).", "melt, quench and vibrations of the glass with PET-MAD, 6 runs (104 atoms): 1,737 to 2,028 s each on 4 vCPUs (AMD EPYC).", "r²SCAN relaxation of the glass in the DFT code, 6 runs (104 atoms): 332 to 779 s each on 16 vCPUs (Intel Xeon).", "levels of the glass in the DFT code, once with HSE06 and twice with dielectric-dependent PBE0, 6 runs (104 atoms): 710 to 1,059 s each on 16 vCPUs (Intel Xeon).", "melt and quench of the insulator on the channel with PET-MAD, 10 runs (271 atoms): 1,146 to 1,581 s each on 16 vCPUs (AMD EPYC).", "r²SCAN relaxation of the stack in the DFT code, 10 runs (367 atoms): 189 to 1,115 s each on 16 vCPUs (Intel Xeon)."]}